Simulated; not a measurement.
{"formula": "HfTaMo6", "space_group": "Amm2", "property": "electric field gradients and quadrupole couplings", "method": {"name": "r²SCAN", "program": "dft", "known_error": "In our tests on 74 crystals, 83 quadrupole couplings of various elements lay typically 10% from the measured ones, and within 25% four times in five, though small ones can be far off."}, "notes": ["The gradients are for atoms at rest. Vzz is the tensor's principal value of largest size. A coupling is the size of eQVzz/h, for the isotope's tabulated quadrupole moment Q (Stone, IAEA, INDC(NDS)-0833, 2021). A site's number counts its element's sites in the structure's order.", "Spin–orbit coupling is left out, which can move the gradients at and beside Hf and Ta. In our tests it moved some heavy elements' by next to nothing, and Bi's in Bi₂Se₃ by over half."], "caution": "Some of these results are doubtful; see the notes after them.", "values": {"sites": {"Hf": {"Vzz_1e21_V_per_m2": -4.44, "asymmetry": 0.02, "Vzz_axis": "along c", "isotope": "177Hf", "quadrupole_coupling_size_MHz": 362, "highest_NQR_line_MHz": 77.5}, "Ta": {"Vzz_1e21_V_per_m2": 1.72, "asymmetry": 0.92, "isotope": "181Ta", "quadrupole_coupling_size_MHz": 132, "highest_NQR_line_MHz": 25.6}, "Mo1": {"Vzz_1e21_V_per_m2": 1.52, "asymmetry": 0.95, "isotope": "95Mo", "quadrupole_coupling_size_MHz": 0.808, "highest_NQR_line_MHz": 0.216}, "Mo2": {"Vzz_1e21_V_per_m2": -0.74, "asymmetry": 0.53, "isotope": "95Mo", "quadrupole_coupling_size_MHz": 0.394, "highest_NQR_line_MHz": 0.113}, "Mo3": {"Vzz_1e21_V_per_m2": 2.77, "asymmetry": 0.14, "isotope": "95Mo", "quadrupole_coupling_size_MHz": 1.47, "highest_NQR_line_MHz": 0.44}, "Mo4": {"Vzz_1e21_V_per_m2": -1.75, "asymmetry": 0.57, "isotope": "95Mo", "quadrupole_coupling_size_MHz": 0.931, "highest_NQR_line_MHz": 0.264}}}, "structure": {"cell": {"a": 4.512, "b": 6.412, "c": 9.065}, "sites": [["Hf", "2a", 0, 0, 0], ["Ta", "2b", 0.5, 0, 0.2478], ["Mo", "2a", 0, 0, 0.4977], ["Mo", "2b", 0.5, 0, 0.7495], ["Mo", "4d", 0, 0.2465, 0.7491], ["Mo", "4e", 0.5, 0.243, 0.4988]], "relaxed_in": "r²SCAN", "starting_structure": "a calculated one from the Alexandria database"}, "ground_state": {"method": "r²SCAN", "program": "dft", "energy_above_hull_meV_per_atom": 63, "magnetic_order": "none"}, "notes_on_the_results": {"notes": ["At Ta, Mo1, Mo2, Mo3 and Mo4, a coarser mesh of k-points may change the gradient by up to a quarter, or by 0.04 × 10²¹ V/m² where it is small.", "Where the asymmetry is near 1, Vzz's sign and axis say little."]}, "run_times": {"this_property": ["r²SCAN single point with electric field gradients, 2 runs (8 atoms): 19 s (1,400 k-points) and 34 s (3,042 k-points) on 16 vCPUs (AMD EPYC)."]}}